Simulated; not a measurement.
{"material": "amorphous Hf₀.₉Mg₀.₁O₁.₉ on SiGe₃", "family": "amorphous insulators on silicon, germanium and other cubic channels", "design": {"channel": "SiGe3", "host": "Hf", "guest": "Mg", "share": 0.1, "nitrogen": 0}, "what": "one periodic stack of amorphous Hf₀.₉Mg₀.₁O₁.₉ and SiGe₃(001), with two interfaces", "formula": "Hf37Mg4Ge64O94Si24", "method": "A stack is periodic, with two abrupt interfaces on SiGe₃(001), and has no native oxide, interlayer, hydrogen or fixed charge. The insulator has just enough extra anions to take the electrons of the faces' cut bonds. The channel is an unstrained, ordered cell of eight atoms, and not a random alloy. The insulator was melted and quenched between the faces by the learned potential PET-MAD, with every mass set to 25 u, under restraints that keep the channel whole, its back bonds free of anions, the anions apart and the film unpolarised. Then r²SCAN relaxed it for up to about eight steps at one k-point, with the channel's inner planes held, and lined up the two sides by the potentials at their atoms. The insulator's edges are medians over 6 cells of the glass alone, which PET-MAD quenched and r²SCAN relaxed. They are from PBE0 with 1/ε∞ of exact exchange, in one snapshot of PET-MAD's zero-point and 300 K vibrations. The channel's edges are HSE06's at r²SCAN's lattice, with the valence edge raised as spin–orbit coupling raises r²SCAN's. The code is our DFT code, but for the channel's lattice and spin–orbit shift and the glass's ε∞, which are VASP's.", "check_against_measurements": {"summary": "This method failed its check, against internal photoemission from one group on 12 channels and photoemission from seven groups on silicon. Between channels, a change in the insulator's conduction edge over the channel's valence edge was 0.68 eV off (root mean square), where 0.5 was allowed and predicting no change gives 0.70. A change of insulator was 0.69 eV off for electrons, against 0.64, and 0.87 for holes, against 0.92. Without silica, both were about twice as far off as predicting no change. Against internal photoemission, the conduction edges of insulators other than silica lay 0.5 eV too low on silicon, on average, and 0.5 eV too high on germanium. Barriers for holes were 0.7 eV too high on average, and Al₂O₃'s and HfO₂'s on silicon 0.9 to 2.3 eV too high. Nine of the alloy channels weren't compared, SiGe among them. The channel's gap, which the barrier for electrons subtracts, is unchecked, as are the density, the permittivity and the bonds.", "properties": {}}, "caveats": ["The potential feels no long-range field, and it sets where the ions near the interface end up, and so the interface's dipole. Melting eight pairs again in r²SCAN moved their mean barriers by up to 0.7 eV, and the standard errors leave that out.", "A stack has a gap if r²SCAN gives it over 0.3 eV at its one k-point. The others are averaged in, and the mean is unsound if they are the majority.", "By our own rule, a cell is partly crystallised if its cations' strongest Bragg peak is over half a perfect crystal's. Glassy ones have 0.15 to 0.4 of it, and some lie between.", "The hybrid's gaps of these glasses can miss those of real films by about 2 eV either way. Silica's is 9.9 eV against a measured 8.9 (Afanas'ev and Stesmans, 2000)."], "this_stack": {"electron_barrier_ev": 3.397, "hole_barrier_ev": 1.778, "r2scan_gap_at_one_k_point_ev": 0.385}, "mean_of_all_stacks": {"electron_barrier_ev": 2.287, "hole_barrier_ev": 2.888, "percent_with_a_gap": 90.0}, "partly_crystallised": false, "strongest_bragg_peak_of_the_cations": 0.267, "mean_atom_of_the_channel_faces": {"bonds_to_insulator_anions": 1.812, "bonds_to_insulator_cations": 0.0, "bonds_along_the_face": 0.125, "share_with_under_four_bonds": 0.062}, "largest_force_left_ev_angstrom": 0.319, "quench_ps": 13.8, "structure_from_learned_potential": {"lattice_angstrom": [[11.229, 0.0, 0.0], [0.0, 11.229, 0.0], [0.0, 0.0, 31.859]], "sites_fractional": [["Ge", 0.9878, 0.9795, 0.4302], ["Ge", 0.2814, 0.2661, 0.4414], ["Ge", 0.0311, 0.4988, 0.4433], ["Ge", 0.2426, 0.7145, 0.4418], ["Ge", 0.5612, 0.0415, 0.442], ["Ge", 0.7216, 0.2053, 0.4359], ["Ge", 0.4963, 0.4735, 0.4306], ["Ge", 0.7786, 0.772, 0.443], ["Ge", 0.3857, 0.115, 0.3993], ["Ge", 0.3754, 0.6156, 0.3926], ["Ge", 0.8694, 0.1158, 0.3898], ["Ge", 0.88, 0.6145, 0.4007], ["Si", 0.1373, 0.37, 0.3957], ["Si", 0.1362, 0.8621, 0.3962], ["Si", 0.6352, 0.3603, 0.3914], ["Si", 0.6333, 0.8782, 0.3977], ["Si", 0.2525, 0.9964, 0.3549], ["Si", 0.2476, 0.4962, 0.351], ["Si", 0.745, 0.9931, 0.3498], ["Si", 0.7524, 0.4987, 0.3539], ["Ge", 0.0024, 0.2516, 0.3535], ["Ge", 0.0011, 0.7452, 0.3541], ["Ge", 0.4979, 0.2454, 0.3516], ["Ge", 0.5031, 0.7535, 0.3545], ["Ge", 0.1264, 0.1236, 0.3084], ["Ge", 0.3736, 0.3764, 0.3084], ["Ge", 0.1264, 0.6236, 0.3084], ["Ge", 0.3736, 0.8764, 0.3084], ["Ge", 0.6264, 0.1236, 0.3084], ["Ge", 0.8736, 0.3764, 0.3084], ["Ge", 0.6264, 0.6236, 0.3084], ["Ge", 0.8736, 0.8764, 0.3084], ["Ge", 0.0014, 0.9986, 0.2634], ["Ge", 0.2486, 0.2514, 0.2634], ["Ge", 0.0014, 0.4986, 0.2634], ["Ge", 0.2486, 0.7514, 0.2634], ["Ge", 0.5014, 0.9986, 0.2634], ["Ge", 0.7486, 0.2514, 0.2634], ["Ge", 0.5014, 0.4986, 0.2634], ["Ge", 0.7486, 0.7514, 0.2634], ["Ge", 0.3736, 0.1236, 0.2193], ["Ge", 0.3736, 0.6236, 0.2193], ["Ge", 0.8736, 0.1236, 0.2193], ["Ge", 0.8736, 0.6236, 0.2193], ["Si", 0.1264, 0.3764, 0.2193], ["Si", 0.1264, 0.8764, 0.2193], ["Si", 0.6264, 0.3764, 0.2193], ["Si", 0.6264, 0.8764, 0.2193], ["Si", 0.2486, 0.9986, 0.1762], ["Si", 0.2486, 0.4986, 0.1762], ["Si", 0.7486, 0.9986, 0.1762], ["Si", 0.7486, 0.4986, 0.1762], ["Ge", 0.0014, 0.2514, 0.1762], ["Ge", 0.0014, 0.7514, 0.1762], ["Ge", 0.5014, 0.2514, 0.1762], ["Ge", 0.5014, 0.7514, 0.1762], ["Ge", 0.1264, 0.1236, 0.1322], ["Ge", 0.3736, 0.3764, 0.1322], ["Ge", 0.1264, 0.6236, 0.1322], ["Ge", 0.3736, 0.8764, 0.1322], ["Ge", 0.6264, 0.1236, 0.1322], ["Ge", 0.8736, 0.3764, 0.1322], ["Ge", 0.6264, 0.6236, 0.1322], ["Ge", 0.8736, 0.8764, 0.1322], ["Ge", 0.0069, 0.997, 0.0852], ["Ge", 0.2418, 0.2524, 0.0855], ["Ge", 0.0035, 0.5005, 0.0847], ["Ge", 0.2538, 0.7427, 0.0867], ["Ge", 0.502, 0.0018, 0.0859], ["Ge", 0.751, 0.2452, 0.0868], ["Ge", 0.5038, 0.4995, 0.0863], ["Ge", 0.7507, 0.7508, 0.0858], ["Ge", 0.3588, 0.1156, 0.0432], ["Ge", 0.378, 0.6188, 0.0393], ["Ge", 0.8771, 0.1222, 0.0409], ["Ge", 0.8738, 0.6221, 0.0405], ["Si", 0.1296, 0.382, 0.0377], ["Si", 0.1301, 0.8612, 0.0432], ["Si", 0.6297, 0.3731, 0.0446], ["Si", 0.6428, 0.8915, 0.0425], ["Si", 0.2745, 0.9568, 0.9994], ["Si", 0.2825, 0.4725, 0.992], ["Si", 0.7903, 0.9805, 0.9923], ["Si", 0.7619, 0.4774, 0.9995], ["Ge", 0.9737, 0.2746, 0.9966], ["Ge", 0.9966, 0.7536, 0.9932], ["Ge", 0.4784, 0.2613, 0.0064], ["Ge", 0.503, 0.775, 0.0031], ["O", 0.4793, 0.1883, 0.8727], ["Mg", 0.8992, 0.3267, 0.719], ["O", 0.9463, 0.7348, 0.8142], ["O", 0.879, 0.869, 0.9871], ["O", 0.1803, 0.1305, 0.7168], ["O", 0.1948, 0.9776, 0.9583], ["O", 0.3504, 0.6045, 0.8498], ["O", 0.7695, 0.4819, 0.7416], ["O", 0.5445, 0.4393, 0.7026], ["O", 0.9763, 0.6381, 0.7352], ["O", 0.1629, 0.0945, 0.8849], ["O", 0.9849, 0.4175, 0.4863], ["Hf", 0.1714, 0.9176, 0.9009], ["O", 0.5498, 0.9976, 0.4927], ["O", 0.5051, 0.6079, 0.5555], ["O", 0.041, 0.1931, 0.8253], ["O", 0.8266, 0.8066, 0.7489], ["Hf", 0.2071, 0.9225, 0.5876], ["O", 0.5606, 0.7535, 0.9516], ["Hf", 0.0191, 0.8231, 0.7642], ["Hf", 0.1264, 0.1038, 0.5199], ["O", 0.6719, 0.6911, 0.7915], ["O", 0.6999, 0.3043, 0.906], ["Hf", 0.3991, 0.7613, 0.5419], ["O", 0.4646, 0.7825, 0.7912], ["O", 0.5238, 0.4781, 0.7901], ["O", 0.0604, 0.0808, 0.4615], ["Hf", 0.3129, 0.8294, 0.7651], ["Hf", 0.9919, 0.1526, 0.8908], ["Hf", 0.9493, 0.6494, 0.8689], ["O", 0.9789, 0.1672, 0.5469], ["Hf", 0.1237, 0.5391, 0.7326], ["Hf", 0.8866, 0.323, 0.5285], ["O", 0.8206, 0.1185, 0.8659], ["O", 0.1779, 0.711, 0.7575], ["Hf", 0.314, 0.1575, 0.8568], ["O", 0.5028, 0.1411, 0.5838], ["O", 0.3568, 0.7827, 0.7053], ["O", 0.7238, 0.2837, 0.7093], ["O", 0.9459, 0.3309, 0.8749], ["O", 0.8066, 0.7638, 0.8938], ["Hf", 0.0445, 0.3477, 0.6396], ["O", 0.2258, 0.3183, 0.632], ["O", 0.3259, 0.3359, 0.7177], ["O", 0.3924, 0.3749, 0.454], ["O", 0.971, 0.3974, 0.5827], ["O", 0.1755, 0.8418, 0.648], ["O", 0.7602, 0.0356, 0.9466], ["Hf", 0.5143, 0.6252, 0.8243], ["O", 0.4343, 0.5854, 0.6366], ["O", 0.4589, 0.8157, 0.6348], ["O", 0.0322, 0.9387, 0.7152], ["Hf", 0.2982, 0.7088, 0.6503], ["O", 0.3341, 0.7489, 0.4843], ["O", 0.7388, 0.7296, 0.495], ["Hf", 0.3884, 0.4316, 0.6707], ["Hf", 0.0934, 0.3757, 0.8383], ["O", 0.7154, 0.1258, 0.6455], ["O", 0.3673, 0.9858, 0.7388], ["Mg", 0.7491, 0.8193, 0.5513], ["O", 0.9912, 0.1828, 0.6504], ["O", 0.837, 0.544, 0.9031], ["O", 0.5325, 0.2088, 0.7529], ["Hf", 0.107, 0.0229, 0.6697], ["O", 0.6675, 0.4221, 0.6191], ["Hf", 0.3555, 0.1753, 0.7377], ["O", 0.2424, 0.5354, 0.9494], ["Hf", 0.7087, 0.4812, 0.6783], ["O", 0.1263, 0.4408, 0.7827], ["O", 0.3797, 0.3693, 0.9823], ["O", 0.27, 0.7345, 0.584], ["O", 0.0975, 0.7519, 0.8863], ["O", 0.741, 0.2979, 0.8078], ["O", 0.0385, 0.9946, 0.6109], ["O", 0.2401, 0.5603, 0.6812], ["Hf", 0.6766, 0.8669, 0.7704], ["O", 0.091, 0.533, 0.8706], ["O", 0.2398, 0.3174, 0.8631], ["O", 0.7651, 0.4539, 0.5361], ["Hf", 0.6249, 0.363, 0.7628], ["Mg", 0.8223, 0.4936, 0.5969], ["Hf", 0.6298, 0.2468, 0.61], ["Hf", 0.6436, 0.1223, 0.7061], ["O", 0.9568, 0.9863, 0.7935], ["O", 0.4708, 0.1203, 0.6801], ["O", 0.3659, 0.9291, 0.556], ["O", 0.9759, 0.9665, 0.8956], ["O", 0.7716, 0.2294, 0.5725], ["O", 0.88, 0.5217, 0.8235], ["Mg", 0.5273, 0.9947, 0.5523], ["Hf", 0.575, 0.6836, 0.6139], ["O", 0.7379, 0.9375, 0.8241], ["O", 0.6045, 0.9759, 0.8961], ["O", 0.234, 0.119, 0.5716], ["O", 0.5801, 0.5438, 0.4691], ["O", 0.6791, 0.6459, 0.662], ["O", 0.1271, 0.9331, 0.5327], ["Hf", 0.342, 0.1827, 0.6154], ["O", 0.8741, 0.4392, 0.6567], ["O", 0.6785, 0.5457, 0.9665], ["O", 0.1321, 0.613, 0.4601], ["O", 0.6345, 0.5312, 0.8652], ["Hf", 0.2347, 0.6241, 0.8945], ["Hf", 0.782, 0.4016, 0.8646], ["Hf", 0.7913, 0.9424, 0.8851], ["O", 0.7908, 0.2492, 0.4816], ["O", 0.553, 0.7422, 0.8743], ["Hf", 0.8824, 0.0928, 0.5979], ["O", 0.4601, 0.3185, 0.6296], ["O", 0.0101, 0.2066, 0.9494], ["O", 0.2376, 0.219, 0.4902], ["Hf", 0.6111, 0.1584, 0.9117], ["O", 0.8864, 0.8819, 0.4568], ["O", 0.1693, 0.9244, 0.7876], ["Hf", 0.6798, 0.6402, 0.9123], ["Hf", 0.4404, 0.9352, 0.6827], ["O", 0.3414, 0.9681, 0.8748], ["O", 0.7369, 0.6566, 0.5783], ["O", 0.9415, 0.1888, 0.7533], ["Hf", 0.8319, 0.6253, 0.7746], ["O", 0.8002, 0.9649, 0.5733], ["O", 0.4002, 0.8928, 0.9823], ["O", 0.2757, 0.1545, 0.7947], ["O", 0.2862, 0.03, 0.6445], ["O", 0.3031, 0.7796, 0.9156], ["Hf", 0.8348, 0.118, 0.7998], ["Hf", 0.6572, 0.5843, 0.5233], ["Hf", 0.0936, 0.0946, 0.7733], ["O", 0.7259, 0.0532, 0.756], ["O", 0.0545, 0.4007, 0.7003], ["Hf", 0.466, 0.8619, 0.9065], ["O", 0.5319, 0.1752, 0.965], ["O", 0.8609, 0.3829, 0.9824], ["O", 0.5724, 0.8214, 0.561], ["O", 0.598, 0.9277, 0.7104]]}, "structure_after_r2scan": {"lattice_angstrom": [[11.229, 0.0, 0.0], [0.0, 11.229, 0.0], [0.0, 0.0, 31.859]], "sites_fractional": [["Ge", 0.9825, 0.9849, 0.4319], ["Ge", 0.2747, 0.2741, 0.4444], ["Ge", 0.0246, 0.5057, 0.4448], ["Ge", 0.2334, 0.7216, 0.443], ["Ge", 0.5571, 0.0502, 0.4428], ["Ge", 0.7152, 0.2136, 0.4367], ["Ge", 0.4884, 0.4785, 0.4332], ["Ge", 0.7728, 0.7822, 0.4449], ["Ge", 0.3793, 0.1205, 0.3999], ["Ge", 0.3698, 0.621, 0.3941], ["Ge", 0.8647, 0.1226, 0.3911], ["Ge", 0.874, 0.6206, 0.4013], ["Si", 0.1317, 0.3746, 0.3965], ["Si", 0.13, 0.8671, 0.3968], ["Si", 0.6284, 0.3671, 0.3929], ["Si", 0.6275, 0.8837, 0.3978], ["Si", 0.2508, 0.9978, 0.3554], ["Si", 0.247, 0.4971, 0.352], ["Si", 0.7455, 0.995, 0.3506], ["Si", 0.7503, 0.4994, 0.3544], ["Ge", 0.0021, 0.2517, 0.3538], ["Ge", 0.9992, 0.7463, 0.3545], ["Ge", 0.4969, 0.2469, 0.3524], ["Ge", 0.5023, 0.7537, 0.3548], ["Ge", 0.1264, 0.1236, 0.3084], ["Ge", 0.3736, 0.3764, 0.3084], ["Ge", 0.1264, 0.6236, 0.3084], ["Ge", 0.3736, 0.8764, 0.3084], ["Ge", 0.6264, 0.1236, 0.3084], ["Ge", 0.8736, 0.3764, 0.3084], ["Ge", 0.6264, 0.6236, 0.3084], ["Ge", 0.8736, 0.8764, 0.3084], ["Ge", 0.0014, 0.9986, 0.2634], ["Ge", 0.2486, 0.2514, 0.2634], ["Ge", 0.0014, 0.4986, 0.2634], ["Ge", 0.2486, 0.7514, 0.2634], ["Ge", 0.5014, 0.9986, 0.2634], ["Ge", 0.7486, 0.2514, 0.2634], ["Ge", 0.5014, 0.4986, 0.2634], ["Ge", 0.7486, 0.7514, 0.2634], ["Ge", 0.3736, 0.1236, 0.2193], ["Ge", 0.3736, 0.6236, 0.2193], ["Ge", 0.8736, 0.1236, 0.2193], ["Ge", 0.8736, 0.6236, 0.2193], ["Si", 0.1264, 0.3764, 0.2193], ["Si", 0.1264, 0.8764, 0.2193], ["Si", 0.6264, 0.3764, 0.2193], ["Si", 0.6264, 0.8764, 0.2193], ["Si", 0.2486, 0.9986, 0.1762], ["Si", 0.2486, 0.4986, 0.1762], ["Si", 0.7486, 0.9986, 0.1762], ["Si", 0.7486, 0.4986, 0.1762], ["Ge", 0.0014, 0.2514, 0.1762], ["Ge", 0.0014, 0.7514, 0.1762], ["Ge", 0.5014, 0.2514, 0.1762], ["Ge", 0.5014, 0.7514, 0.1762], ["Ge", 0.1264, 0.1236, 0.1322], ["Ge", 0.3736, 0.3764, 0.1322], ["Ge", 0.1264, 0.6236, 0.1322], ["Ge", 0.3736, 0.8764, 0.1322], ["Ge", 0.6264, 0.1236, 0.1322], ["Ge", 0.8736, 0.3764, 0.1322], ["Ge", 0.6264, 0.6236, 0.1322], ["Ge", 0.8736, 0.8764, 0.1322], ["Ge", 0.0003, 0.0037, 0.0866], ["Ge", 0.2392, 0.2557, 0.0863], ["Ge", 0.0028, 0.5008, 0.0863], ["Ge", 0.254, 0.7428, 0.0881], ["Ge", 0.4988, 0.0054, 0.0864], ["Ge", 0.7472, 0.2487, 0.0872], ["Ge", 0.5015, 0.5021, 0.0869], ["Ge", 0.7454, 0.7578, 0.0867], ["Ge", 0.3589, 0.1243, 0.0432], ["Ge", 0.3777, 0.6242, 0.0399], ["Ge", 0.875, 0.1302, 0.041], ["Ge", 0.8607, 0.6142, 0.0441], ["Si", 0.1268, 0.3862, 0.0389], ["Si", 0.1373, 0.8752, 0.0472], ["Si", 0.6239, 0.3753, 0.0447], ["Si", 0.6368, 0.895, 0.0421], ["Si", 0.2682, 0.971, 0.0009], ["Si", 0.2766, 0.4812, 0.9958], ["Si", 0.7851, 0.9867, 0.9951], ["Si", 0.7491, 0.4808, 0.9993], ["Ge", 0.9705, 0.2853, 0.9982], ["Ge", 0.9787, 0.7706, 0.0124], ["Ge", 0.4756, 0.2684, 0.005], ["Ge", 0.4949, 0.7827, 0.0036], ["O", 0.4651, 0.2124, 0.8723], ["Mg", 0.8926, 0.3145, 0.7109], ["O", 0.9286, 0.7614, 0.8192], ["O", 0.8808, 0.8761, 0.9911], ["O", 0.1653, 0.1537, 0.7185], ["O", 0.1837, 0.9917, 0.9612], ["O", 0.3455, 0.6101, 0.8606], ["O", 0.7376, 0.5148, 0.7453], ["O", 0.5302, 0.4591, 0.7045], ["O", 0.9548, 0.6561, 0.74], ["O", 0.1517, 0.1144, 0.888], ["O", 0.974, 0.4267, 0.4874], ["Hf", 0.1606, 0.9372, 0.9023], ["O", 0.5405, 0.009, 0.4935], ["O", 0.4885, 0.6283, 0.5576], ["O", 0.027, 0.2132, 0.8276], ["O", 0.8166, 0.8307, 0.7507], ["Hf", 0.1901, 0.9436, 0.5897], ["O", 0.5464, 0.7669, 0.9516], ["Hf", 0.0017, 0.8431, 0.7683], ["Hf", 0.1055, 0.1206, 0.5221], ["O", 0.6481, 0.7241, 0.7921], ["O", 0.6858, 0.3317, 0.9095], ["Hf", 0.3815, 0.7792, 0.544], ["O", 0.4177, 0.7878, 0.7992], ["O", 0.5028, 0.4956, 0.793], ["O", 0.0507, 0.0895, 0.4628], ["Hf", 0.29, 0.8508, 0.7663], ["Hf", 0.9795, 0.1729, 0.8913], ["Hf", 0.9366, 0.6698, 0.8723], ["O", 0.9594, 0.186, 0.5493], ["Hf", 0.103, 0.5593, 0.7338], ["Hf", 0.8678, 0.3404, 0.53], ["O", 0.7999, 0.1419, 0.87], ["O", 0.1562, 0.7338, 0.7578], ["Hf", 0.2979, 0.1793, 0.8576], ["O", 0.4833, 0.1621, 0.5847], ["O", 0.343, 0.8046, 0.7069], ["O", 0.7134, 0.3071, 0.7117], ["O", 0.9329, 0.3526, 0.8771], ["O", 0.7942, 0.7835, 0.8977], ["Hf", 0.0274, 0.3748, 0.6396], ["O", 0.2043, 0.3357, 0.6322], ["O", 0.309, 0.3599, 0.7191], ["O", 0.387, 0.3796, 0.4577], ["O", 0.951, 0.4177, 0.5829], ["O", 0.1587, 0.8664, 0.6514], ["O", 0.76, 0.0371, 0.9494], ["Hf", 0.4951, 0.6425, 0.827], ["O", 0.419, 0.6094, 0.6393], ["O", 0.4444, 0.8396, 0.6368], ["O", 0.0234, 0.9663, 0.7216], ["Hf", 0.2825, 0.7306, 0.6528], ["O", 0.3199, 0.7626, 0.4859], ["O", 0.7251, 0.7469, 0.4964], ["Hf", 0.3756, 0.4553, 0.6728], ["Hf", 0.0792, 0.3979, 0.8397], ["O", 0.696, 0.1523, 0.6469], ["O", 0.3494, 0.0078, 0.7405], ["Mg", 0.7305, 0.8422, 0.553], ["O", 0.9623, 0.2167, 0.6565], ["O", 0.8257, 0.5632, 0.9065], ["O", 0.5172, 0.2315, 0.7543], ["Hf", 0.0957, 0.0407, 0.6731], ["O", 0.6494, 0.4438, 0.6215], ["Hf", 0.3395, 0.1988, 0.7384], ["O", 0.2294, 0.5518, 0.9555], ["Hf", 0.6963, 0.5045, 0.6805], ["O", 0.1138, 0.4658, 0.7847], ["O", 0.3732, 0.3788, 0.9845], ["O", 0.2537, 0.7565, 0.5869], ["O", 0.0779, 0.7684, 0.8976], ["O", 0.7243, 0.3197, 0.8107], ["O", 0.0209, 0.0262, 0.6158], ["O", 0.2244, 0.5828, 0.6834], ["Hf", 0.6692, 0.8957, 0.7698], ["O", 0.081, 0.5553, 0.8724], ["O", 0.222, 0.3372, 0.8659], ["O", 0.747, 0.4728, 0.537], ["Hf", 0.6083, 0.3878, 0.7646], ["Mg", 0.8038, 0.5159, 0.5973], ["Hf", 0.6096, 0.2702, 0.6105], ["Hf", 0.626, 0.1489, 0.708], ["O", 0.9401, 0.0088, 0.7978], ["O", 0.4529, 0.1445, 0.682], ["O", 0.3463, 0.9476, 0.5566], ["O", 0.9639, 0.9878, 0.8959], ["O", 0.7524, 0.2507, 0.574], ["O", 0.8634, 0.5459, 0.8262], ["Mg", 0.5059, 0.0152, 0.5528], ["Hf", 0.5588, 0.7061, 0.6161], ["O", 0.7207, 0.9633, 0.8252], ["O", 0.5947, 0.9958, 0.8989], ["O", 0.2155, 0.1354, 0.5729], ["O", 0.5667, 0.5556, 0.4712], ["O", 0.6615, 0.6689, 0.6644], ["O", 0.1017, 0.9516, 0.5368], ["Hf", 0.3233, 0.2046, 0.616], ["O", 0.8591, 0.4674, 0.6568], ["O", 0.6702, 0.564, 0.9698], ["O", 0.1258, 0.6183, 0.4619], ["O", 0.6248, 0.551, 0.8665], ["Hf", 0.2217, 0.6403, 0.9004], ["Hf", 0.7687, 0.4213, 0.8657], ["Hf", 0.7802, 0.9602, 0.8855], ["O", 0.7752, 0.2582, 0.4837], ["O", 0.5474, 0.7635, 0.8743], ["Hf", 0.8615, 0.1161, 0.6012], ["O", 0.4402, 0.3408, 0.6309], ["O", 0.0043, 0.2213, 0.9506], ["O", 0.2256, 0.2307, 0.4927], ["Hf", 0.6018, 0.1813, 0.9074], ["O", 0.8824, 0.8884, 0.4592], ["O", 0.1528, 0.943, 0.7938], ["Hf", 0.6687, 0.6582, 0.9135], ["Hf", 0.4238, 0.9589, 0.6844], ["O", 0.3311, 0.9911, 0.8769], ["O", 0.7199, 0.6777, 0.5797], ["O", 0.9299, 0.2074, 0.756], ["Hf", 0.8099, 0.6493, 0.7779], ["O", 0.783, 0.9841, 0.5783], ["O", 0.3907, 0.9019, 0.9865], ["O", 0.2599, 0.1771, 0.796], ["O", 0.2715, 0.0522, 0.6463], ["O", 0.2922, 0.8006, 0.9167], ["Hf", 0.8201, 0.142, 0.8018], ["Hf", 0.6404, 0.6043, 0.5251], ["Hf", 0.0798, 0.1119, 0.775], ["O", 0.7156, 0.0798, 0.7566], ["O", 0.0366, 0.4225, 0.7009], ["Hf", 0.4565, 0.8803, 0.9051], ["O", 0.5274, 0.1856, 0.9628], ["O", 0.8564, 0.3936, 0.9851], ["O", 0.5544, 0.8428, 0.5627], ["O", 0.5819, 0.9547, 0.7126]]}, "definitions": "The barrier for holes is the channel's valence edge less the insulator's, and that for electrons is the insulator's conduction edge less the channel's. By our own rule, the glass's valence edge passes over one filled level for every 20 anions, which in oxides usually puts it 0.2 to 0.7 eV under the highest, and with nitrogen can put it further. Its conduction edge passes over up to as many empty levels that are spread over fewer than ten atoms.", "run_times": ["r²SCAN and HSE06 on the channel's crystal in our DFT code (8 atoms): 227 s on 16 vCPUs (AMD EPYC).", "melt, quench and vibrations of the glass with PET-MAD, 6 runs (104 atoms): 1,799 to 2,653 s each on 4 vCPUs (AMD EPYC).", "r²SCAN relaxation of the glass in our DFT code, 6 runs (104 atoms): 200 to 712 s each on 16 vCPUs (AMD EPYC).", "levels of the glass in our DFT code, once with HSE06 and twice with dielectric-dependent PBE0, 6 runs (104 atoms): 451 to 629 s each on 16 vCPUs (AMD EPYC).", "melt and quench of the insulator on the channel with PET-MAD, 10 runs (223 atoms): 911 to 1,420 s each on 16 vCPUs (AMD EPYC, Intel Xeon).", "r²SCAN relaxation of the stack in our DFT code, 10 runs (223 atoms): 281 to 754 s each on 16 vCPUs (Intel Xeon)."]}